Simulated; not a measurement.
{"formula": "ZrP2O7", "space_group": "Pa-3", "property": "large polarons", "method": {"name": "r²SCAN, by Fröhlich's model and Feynman's solution of it, from the band masses, the Born charges and the vibrations at Γ", "program": "dft", "known_error": "In our tests on six simple semiconductors and halides, the electrons' coupling lay within 20% of the value that follows from measurements in five (listed by Devreese, arXiv:cond-mat/0004497) and was half of it in CuCl (whose measured phonon we took from memory), and holes, edges of d or f bands and compounds of Pb, Bi or Po weren't tested."}, "notes": ["The remaining notes are on the crystal's structure and ground state.", "A real form can lie above another if it is made at high pressure or temperature. DFT can also misrank two forms, as r²SCAN puts rutile above anatase, and hcp Co above bcc.", "The gap in r²SCAN is typically 20 to 30% too narrow, by our tests."], "caution": "Some of these results are doubtful; see the notes after them.", "structure": {"cell": {"a": 8.469}, "sites": [["Zr", "4a", 0, 0, 0], ["P", "8c", 0.3928, 0.3928, 0.3928], ["O", "4b", 0.5, 0.5, 0.5], ["O", "24d", 0.0572, 0.7241, 0.4217]], "relaxed_in": "r²SCAN", "starting_structure": "a calculated one from the Materials Project"}, "values": {"electron_frohlich_coupling": null, "electron_polaron_binding_meV": null, "electron_polaron_mass_m_e": null, "hole_frohlich_coupling": null, "hole_polaron_binding_meV": null, "hole_polaron_mass_m_e": null, "mean_longitudinal_polar_phonon_meV": null}, "ground_state": {"method": "r²SCAN", "program": "dft", "energy_above_hull_meV_per_atom": 18, "magnetic_order": "none"}, "notes_on_the_results": {"notes": ["A vibration at Γ is imaginary, at 48i cm⁻¹, so the crystal would distort. That vibration's kinetic energy is 84% O and 12% Zr. The model can't be solved with that vibration. ε∞, which doesn't depend on the vibrations, is 2.74.", "The remaining notes are on the crystal's structure and ground state.", "The crystal lies 18 meV per atom above another structure of this formula, one built by analogy with a form of HfP₂O₇, in space group P2_1/c."]}, "run_times": {"this_property": ["r²SCAN DFPT Γ-point phonons, permittivity and Born charges with their ground state (40 atoms, 3×3×3 k-mesh, further k-points of its own for the field's response): 87 s on 16 vCPUs (AMD EPYC).", "r²SCAN single point with band energies, 2 runs (40 atoms, 3×3×3 k-mesh): 22 s (bands at 56 k-points) and 76 s (bands at 197 k-points) on 16 vCPUs (AMD EPYC).", "r²SCAN single point with band energies (40 atoms, 3×3×3 k-mesh, bands at 1 k-point): 14 s on 4 vCPUs (AMD EPYC).", "Together these used 50 vCPU-minutes."]}}